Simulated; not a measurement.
{"molecule": "ZrCpF", "what": "The cross section and rate for the ionisation of (cyclopentadienyl)fluorozirconium by electrons, with its polarisability, in the gas", "formula": "C5H5FZr", "ligands": {"Cp": "cyclopentadienyl"}, "about": "Each species is calculated as one molecule in vacuum, in its lowest form found. Molecules are chosen to fill series, and some have never been made.", "series": ["The ions of MCpF, in the gas", "The ions of ZrFX, in the gas", "The ions of ZrCpX, in the gas", "The ions of ZrCp₂₋ₙFₙ, in the gas", "The ions of ZrCpFₙ, in the gas"], "method": {"structure": "The lowest form found of the neutral, a triplet, from starts that the learned potential OrbMol-v2 proposed. It was relaxed in ωB97X-D3(BJ), in PySCF.", "cross_section": "The binary-encounter-Bethe (BEB) model of Kim and Rudd (Phys. Rev. A 50, 3954), a formula with no fitted constant, on the binding and kinetic energies of Hartree–Fock orbitals from PySCF 2.15.1. Those are in def2-TZVP. The level with the largest share (100%) of the orbital that ωB97X-D3(BJ)'s ion lacks is moved to ωB97M-V's vertical ionisation energy, as is any that lies above that, and the others keep Hartree–Fock's energies, which are often too deep. The rates depend strongly on those levels, so they're rougher than the peak. It's the total over all the ions that a collision gives, but leaves out excitation followed by autoionisation. Orbitals of like energies are listed together. Atoms beyond Ne have that basis uncontracted, and SBKJC core potentials, after Huo and Kim (Chem. Phys. Lett. 319, 576). Ionisation from those cores is left out.", "on_G₀W₀'s_levels": "The same sum, on ωB97X-D3(BJ)'s orbitals in that basis, with their binding energies from PySCF's G₀W₀ (density-fitted, by analytic continuation), and with no level moved. Each estimates a band of the photoelectron spectrum, without spin–orbit coupling, though beyond about 20 eV a real band often breaks up into satellites. Levels that DFT puts deeper than 40 eV only keep DFT's energies, and are marked so. A level's make-up is Löwdin's, in the free atoms' orbitals. Each spin has levels of its own, which only roughly stand for the ion's multiplets.", "dipole_and_polarisability": "ωB97M-V without its VV10 term, in PySCF, with all electrons in x2c-TZVPPall and diffuse functions. The polarisability is the electronic part alone, from the dipole in small static fields."}, "checks_against_measurements": ["On 1 measured peak cross section of a transition metal's compound, BEB on Hartree–Fock's levels is off by 0.30 Å² (2.0%), but that is too few to judge. BEB on G₀W₀'s levels is off by 9.7%.", "The rates, and the cross sections away from the peak, aren't checked.", "On 23 measured first photoelectron bands of transition metals' compounds (mostly closed shells), G₀W₀ is off by a mean of 0.25 eV (2.6%) and at most 0.7 eV, which passes the limit of 5% that was set beforehand. Their deeper levels aren't checked.", "On 16 measured polarisabilities (of hydrides, halides, three metallocenes and OsO4), ωB97M-V is off by a mean of 0.31 Å³ (3.6%), which passes the limit of 6% that was set beforehand, as do its trends. It had no case like this one, so this counts as unchecked."], "vertical_ionisation_energy_eV": {"ωB97M-V": 6.0, "PBE0-D3(BJ)": 6.16, "r²SCAN-D4": 6.25, "B2GP-PLYP-D3(BJ)": 6.14, "CCSD(T)": 6.21}, "Hartree–Fock_orbitals_[binding_eV,kinetic_eV,electrons]": [[6.3, 21.0, 1, "moved to the ionisation energy"], [8.2, 36.9, 1], [9.6, 29.6, 4], [14.7, 37.2, 4], [14.9, 36.9, 2], [15.5, 48.1, 3], [15.5, 66.3, 4], [15.6, 44.0, 1], [16.3, 70.9, 2], [19.8, 26.2, 2], [20.6, 35.8, 4], [26.7, 41.4, 4], [32.2, 40.1, 2], [38.1, 76.3, 1], [38.6, 87.8, 1], [39.2, 41.7, 2], [41.5, 40.3, 2], [42.1, 69.4, 1], [42.8, 58.0, 1], [67.0, 27.7, 1], [68.5, 27.4, 1], [306.0, 435.9, 10], [713.1, 1013.4, 2]], "BEB_cross_section_Å²": {"8 eV": 0.59, "10 eV": 1.38, "12 eV": 2.58, "15 eV": 4.08, "20 eV": 7.13, "30 eV": 11.6, "50 eV": 15.3, "70 eV": 16.2, "100 eV": 15.8, "200 eV": 12.7, "500 eV": 7.54, "1000 eV": 4.6}, "its_peak": {"eV": 74, "Å²": 16.2}, "BEB_rate_coefficient_for_Maxwellian_electrons_m³_per_s": {"kT = 2 eV": {"value": 1.7e-15, "with_the_methods'_highest_and_lowest_ionisation_energies": [1.5e-15, 1.7e-15]}, "kT = 3 eV": {"value": 7.8e-15, "with_the_methods'_highest_and_lowest_ionisation_energies": [7.1e-15, 7.8e-15]}, "kT = 5 eV": {"value": 3.3e-14, "with_the_methods'_highest_and_lowest_ionisation_energies": [3.1e-14, 3.3e-14]}, "kT = 10 eV": {"value": 1.3e-13, "with_the_methods'_highest_and_lowest_ionisation_energies": [1.3e-13, 1.3e-13]}}, "on_G₀W₀'s_levels": {"G₀W₀_levels_[binding_eV,kinetic_eV,electrons,make-up]": [[6.2, 22.8, 1, "51% Zr 5s, 44% Zr 4d"], [6.7, 36.3, 1, "90% Zr 4d"], [9.5, 32.0, 4, "86% C 2p"], [13.3, 71.6, 3, "73% F 2p"], [13.4, 77.9, 3, "89% F 2p"], [13.5, 37.4, 4, "78% C 2p"], [14.1, 41.9, 2, "63% C 2p, 25% F 2p"], [14.2, 36.2, 4, "68% C 2p, 26% H 1s"], [18.0, 26.5, 2, "56% C 2p, 29% H 1s"], [18.4, 36.6, 4, "48% C 2p, 25% C 2s"], [22.9, 42.2, 4, "54% C 2s, 29% C 2p"], [27.2, 40.7, 2, "62% C 2s, 22% C 2p"], [33.2, 101.2, 2, "78% F 2s"], [35.6, 41.2, 2, "99% Zr 4p"], [36.8, 40.6, 2, "99% Zr 4p"], [37.1, 45.9, 2, "80% Zr 4p"], [60.0, 27.7, 2, "97% Zr 4s", "DFT's"], [280.0, 435.4, 10, "99% C 1s", "DFT's"], [671.9, 1012.9, 2, "100% F 1s", "DFT's"]], "BEB_cross_section_Å²": {"8 eV": 0.675, "10 eV": 1.6, "12 eV": 2.83, "15 eV": 4.81, "20 eV": 8.52, "30 eV": 13.6, "50 eV": 17.7, "70 eV": 18.6, "100 eV": 18.0, "200 eV": 14.3, "500 eV": 8.46, "1000 eV": 5.15}, "its_peak": {"eV": 72, "Å²": 18.6}, "BEB_rate_coefficient_for_Maxwellian_electrons_m³_per_s": {"kT = 2 eV": 1.9e-15, "kT = 3 eV": 8.8e-15, "kT = 5 eV": 3.8e-14, "kT = 10 eV": 1.5e-13}, "agreement": "Its first level, at 6.17 eV, is 3% above ωB97M-V's vertical ionisation energy. Its peak is 15% above that on Hartree–Fock's levels, and its rate at kT = 3 eV is 14% above theirs."}, "in_ωB97M-V": {"dipole_moment_D": 2.63, "mean_polarisability_Å³": 16.5}, "atoms_in_ωB97X-D3(BJ)_Å": "Zr 0.000 0.000 0.000; C -2.200 -1.125 -0.050; C -1.488 -1.716 -1.119; C -1.236 -0.723 -2.084; C -1.789 0.495 -1.623; C -2.392 0.248 -0.360; H -2.560 -1.636 0.831; H -1.170 -2.747 -1.175; H -0.696 -0.864 -3.010; H -1.785 1.435 -2.155; H -2.947 0.963 0.231; F 1.511 0.654 1.056", "run_times": ["ωB97X-D3(BJ) relaxations of a neutral species, with its vibrations, and its single points in four functionals and with spin–orbit coupling, and its ions at that structure, its Hartree–Fock orbitals and its dipole in small fields, in PySCF (12 atoms): 2,549 s on 8 vCPUs (AMD EPYC).", "ωB97X-D3(BJ) single points of a neutral and its cation, with the neutral's Hartree–Fock orbitals and G0W0 levels, in PySCF (12 atoms): 109 s on 8 vCPUs (Intel Xeon)."]}